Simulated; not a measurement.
{"series": "A free film of a compound in the phase polar orthorhombic (Pca2₁) with (001) faces, 6 layers of cations thick, at its crystal's own lattice, with 2 × (HF taken up) on each face of the cell", "what_changes": "the compound", "about": "These values are gathered from the members' own records, and the series may have further members that aren't given here. A pair of members is compared in the methods that have both. The methods disagree on it if two put it in opposite orders, each by more than any stated margin, and it's otherwise too close to tell if one is within that margin. Signs are counted likewise. A percentage is null where the mean size is within the margin. Agreement between methods doesn't show that they're right.", "quantities": [{"quantity": "the film's energy over the compound's usual crystal, against free HF at 0 K, in meV per cation", "methods_and_checks": ["Single points, in VASP unless another code is named, on r²SCAN+rVV10 structures that the learned potential PET-MAD searched, at 0 K with static nuclei. One-shot HSE06 is HSE06's energy and levels on r²SCAN+rVV10's orbitals, without self-consistency. It hasn't been checked against measurements. A search with twice the effort, from another seed, found a lower form, by over 0.02 J/m², in 3 of 34 films with an ending or moved ions that keep their phase. The largest gain was 0.09 J/m², or 8% of their mean surface energy. The records give the forms so found, but a film with no such start may have missed as much."], "members": [{"member": "HfO2", "note": "It has left its phase, as it was cut, and its middle fits the monoclinic (P2₁/c) crystal.", "r²SCAN+rVV10": -233.2, "r²SCAN": -254.5, "PBEsol": -216.9, "LDA": -306.6, "one-shot HSE06": -223.9, "HSE06": -225.4}, {"member": "ZrO2", "note": "It has left its phase, as it was cut.", "r²SCAN+rVV10": -245.2, "r²SCAN": -263.9, "PBEsol": -230.9, "LDA": -315.3, "one-shot HSE06": -238.7, "HSE06": -239.6}, {"member": "Hf0.5Zr0.5O2", "note": "It has left its phase, as it was cut, and its middle fits the monoclinic (P2₁/c) crystal.", "r²SCAN+rVV10": -239.2, "r²SCAN": -259.1, "PBEsol": -224.3, "LDA": -311.7, "one-shot HSE06": -231.9, "HSE06": -233.1}], "agreement": {"margin": 3.0, "all methods": {"on_each_member's_sign": {"agree": 3, "disagree": 0}, "on_each_pair's_order": {"agree": 3, "disagree": 0}}, "r²SCAN against r²SCAN+rVV10": {"on_each_member's_sign": {"agree": 3, "disagree": 0}, "on_each_pair's_order": {"agree": 3, "disagree": 0}, "mean_difference": -20.0, "mean_absolute_difference_as_percent_of_the_mean_size": 8.3, "mean_absolute_difference_in_changes_between_members_as_percent_of_their_mean_size": 21.7}, "PBEsol against r²SCAN+rVV10": {"on_each_member's_sign": {"agree": 3, "disagree": 0}, "on_each_pair's_order": {"agree": 3, "disagree": 0}, "mean_difference": 15.2, "mean_absolute_difference_as_percent_of_the_mean_size": 6.3, "mean_absolute_difference_in_changes_between_members_as_percent_of_their_mean_size": 16.7}, "LDA against r²SCAN+rVV10": {"on_each_member's_sign": {"agree": 3, "disagree": 0}, "on_each_pair's_order": {"agree": 3, "disagree": 0}, "mean_difference": -72.0, "mean_absolute_difference_as_percent_of_the_mean_size": 30.1, "mean_absolute_difference_in_changes_between_members_as_percent_of_their_mean_size": 27.5}, "one-shot HSE06 against r²SCAN+rVV10": {"on_each_member's_sign": {"agree": 3, "disagree": 0}, "on_each_pair's_order": {"agree": 3, "disagree": 0}, "mean_difference": 7.7, "mean_absolute_difference_as_percent_of_the_mean_size": 3.2, "mean_absolute_difference_in_changes_between_members_as_percent_of_their_mean_size": 23.3}, "HSE06 against r²SCAN+rVV10": {"on_each_member's_sign": {"agree": 3, "disagree": 0}, "on_each_pair's_order": {"agree": 3, "disagree": 0}, "mean_difference": 6.5, "mean_absolute_difference_as_percent_of_the_mean_size": 2.7, "mean_absolute_difference_in_changes_between_members_as_percent_of_their_mean_size": 18.3}}}, {"quantity": "the film's gap, in eV", "methods_and_checks": ["Single points, in VASP unless another code is named, on r²SCAN+rVV10 structures that the learned potential PET-MAD searched, at 0 K with static nuclei. One-shot HSE06 is HSE06's energy and levels on r²SCAN+rVV10's orbitals, without self-consistency. The crystals' ionisation energies in HSE06, one-shot or self-consistent, against 9 from photoemission on oxides and GaN: 7% off on average (our mark is 10%), and 3 are too large in size; the changes between them are 71% off (mark 50%), and 24 of 27 go the right way. This missed our marks. A search with twice the effort, from another seed, found a lower form, by over 0.02 J/m², in 3 of 34 films with an ending or moved ions that keep their phase. The largest gain was 0.09 J/m², or 8% of their mean surface energy. The records give the forms so found, but a film with no such start may have missed as much. With hydrogen on the faces, the levels depend on which of several nearly tied arrangements is lowest. In 33 of our first 94 watered films with several forms, those within 0.1 eV of each other differed by over 0.5 eV in the vacuum's step, and by up to 1.9 eV, or 30% of an ionisation energy. One-shot gaps are wider than self-consistent ones by 10% in TiO2, 32% in CeO2, and within 5% of them in our other compounds that had both."], "members": [{"member": "HfO2", "note": "It has left its phase, as it was cut, and its middle fits the monoclinic (P2₁/c) crystal.", "r²SCAN+rVV10": 4.72, "one-shot HSE06": 5.93, "HSE06": 5.83}, {"member": "ZrO2", "note": "It has left its phase, as it was cut.", "r²SCAN+rVV10": 4.54, "one-shot HSE06": 5.75, "HSE06": 5.66}, {"member": "Hf0.5Zr0.5O2", "note": "It has left its phase, as it was cut, and its middle fits the monoclinic (P2₁/c) crystal.", "r²SCAN+rVV10": 4.51, "one-shot HSE06": 5.72, "HSE06": 5.62}], "agreement": {"margin": 0.05, "all methods": {"on_each_member's_sign": {"agree": 3, "disagree": 0}, "on_each_pair's_order": {"agree": 2, "disagree": 0, "too_close_to_tell": 1}}, "one-shot HSE06 against r²SCAN+rVV10": {"on_each_member's_sign": {"agree": 3, "disagree": 0}, "on_each_pair's_order": {"agree": 2, "disagree": 0, "too_close_to_tell": 1}, "mean_difference": 1.21, "mean_absolute_difference_as_percent_of_the_mean_size": 26.4, "mean_absolute_difference_in_changes_between_members_as_percent_of_their_mean_size": 0.0}, "HSE06 against r²SCAN+rVV10": {"on_each_member's_sign": {"agree": 3, "disagree": 0}, "on_each_pair's_order": {"agree": 2, "disagree": 0, "too_close_to_tell": 1}, "mean_difference": 1.11, "mean_absolute_difference_as_percent_of_the_mean_size": 24.3, "mean_absolute_difference_in_changes_between_members_as_percent_of_their_mean_size": 4.8}}}, {"quantity": "the vacuum's level beside the polarisation's negative face, over that beside its positive one, in eV", "methods_and_checks": ["Single points, in VASP unless another code is named, on r²SCAN+rVV10 structures that the learned potential PET-MAD searched, at 0 K with static nuclei. One-shot HSE06 is HSE06's energy and levels on r²SCAN+rVV10's orbitals, without self-consistency. It hasn't been checked against measurements. A search with twice the effort, from another seed, found a lower form, by over 0.02 J/m², in 3 of 34 films with an ending or moved ions that keep their phase. The largest gain was 0.09 J/m², or 8% of their mean surface energy. The records give the forms so found, but a film with no such start may have missed as much. With hydrogen on the faces, the levels depend on which of several nearly tied arrangements is lowest. In 33 of our first 94 watered films with several forms, those within 0.1 eV of each other differed by over 0.5 eV in the vacuum's step, and by up to 1.9 eV, or 30% of an ionisation energy."], "members": [{"member": "HfO2", "note": "It has left its phase, as it was cut, and its middle fits the monoclinic (P2₁/c) crystal.", "r²SCAN+rVV10": 0.0, "r²SCAN": 0.0, "PBEsol": 0.0, "LDA": 0.0}, {"member": "ZrO2", "note": "It has left its phase, as it was cut.", "r²SCAN+rVV10": 0.01, "r²SCAN": 0.01, "PBEsol": 0.0, "LDA": 0.01}, {"member": "Hf0.5Zr0.5O2", "note": "It has left its phase, as it was cut, and its middle fits the monoclinic (P2₁/c) crystal.", "r²SCAN+rVV10": 0.0, "r²SCAN": 0.0, "PBEsol": 0.0, "LDA": 0.0}], "agreement": {"margin": 0.05, "all methods": {"on_each_member's_sign": {"agree": 0, "disagree": 0, "too_close_to_tell": 3}, "on_each_pair's_order": {"agree": 0, "disagree": 0, "too_close_to_tell": 3}}, "r²SCAN against r²SCAN+rVV10": {"on_each_member's_sign": {"agree": 0, "disagree": 0, "too_close_to_tell": 3}, "on_each_pair's_order": {"agree": 0, "disagree": 0, "too_close_to_tell": 3}, "mean_difference": 0.0, "mean_absolute_difference_as_percent_of_the_mean_size": null, "mean_absolute_difference_in_changes_between_members_as_percent_of_their_mean_size": null}, "PBEsol against r²SCAN+rVV10": {"on_each_member's_sign": {"agree": 0, "disagree": 0, "too_close_to_tell": 3}, "on_each_pair's_order": {"agree": 0, "disagree": 0, "too_close_to_tell": 3}, "mean_difference": -0.00333, "mean_absolute_difference_as_percent_of_the_mean_size": null, "mean_absolute_difference_in_changes_between_members_as_percent_of_their_mean_size": null}, "LDA against r²SCAN+rVV10": {"on_each_member's_sign": {"agree": 0, "disagree": 0, "too_close_to_tell": 3}, "on_each_pair's_order": {"agree": 0, "disagree": 0, "too_close_to_tell": 3}, "mean_difference": 0.0, "mean_absolute_difference_as_percent_of_the_mean_size": null, "mean_absolute_difference_in_changes_between_members_as_percent_of_their_mean_size": null}}}]}